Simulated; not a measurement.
{"formula": "ScMgIrCu", "space_group": "F-43m", "property": "optical response and colour of a metal", "method": {"name": "r²SCAN", "program": "dft", "known_error": "In our tests on 21 metals, its reflectance near 633 nm missed the measured one by 4 percentage points in the median, but by 19 to 28 in copper, TiN and AuAl₂, and in an earlier test by 38 in VN."}, "notes": ["The spectrum is that of independent particles, without local fields or spin–orbit coupling. The free electrons' damping isn't calculated, but taken as 0.1 eV. The transitions between bands are smeared by 0.1 eV, and their lifetimes, which would smooth peaks and dips, are left out.", "A reflectance is a flat surface's at normal incidence, and the colour is that of its mirror reflection in daylight. They and ε are means over polarisations. The film is free-standing and has that mean ε, and the sunlight is AM1.5G. The sphere is far smaller than the wavelength, and a value for a range is a mean over photon energy. The dip is the lowest clear local minimum from 390 to 750 nm, and its place is only rough.", "r²SCAN puts the filled d bands of Cu too high, so any transitions from them begin too low, in a true metal by some tenths of an eV.", "The lowest plasmon is taken as the first energy at which ε₁ rises through zero with an ε₂ under 2, or under 5 if that zero is sharp. The strongest peak of energy loss can lie far higher. Over 8 eV ε₁ often grazes zero, so the plasmon can be many eV wide, and another zero could have counted. Its energy hasn't been tested against measurement."], "values": {"unscreened_plasma_energy_of_free_electrons_eV": 5.5, "lowest_plasmon_eV": 13.24, "interband_onset_eV": null, "reflectance_percent": {"450 nm": 42, "550 nm": 47, "633 nm": 64, "650 nm": 66}, "permittivity_at_633_nm": {"ε1": -8.5, "ε2": 10}, "dip_in_reflectance": {"wavelength_nm": 460, "reflectance_percent": 42}, "interband_ε2": {"0.5 eV": 53, "0.75 eV": 44, "1 eV": 38, "1.25 eV": 25, "1.5 eV": 17, "2 eV": 9.5, "3 eV": 11, "5 eV": 12}, "plasmonic_quality_−ε1/ε2_at_633_nm": 0.82, "colour_CIELAB": {"L*": 76, "a*": 9, "b*": 8, "C*": 12}, "sunlight_absorbed_by_an_opaque_piece_percent": 36, "daylight_through_a_10_nm_film_percent": 40, "absorption_of_a_small_sphere_in_water_um2_per_um3": {"400 to 700 nm": 22, "700 to 1350 nm": 4.8}, "mean_interband_ε2_from_800_to_2500_nm": 34}, "structure": {"cell": {"a": 6.329}, "sites": [["Sc", "4a", 0, 0, 0], ["Mg", "4b", 0.5, 0.5, 0.5], ["Ir", "4c", 0.25, 0.25, 0.25], ["Cu", "4d", 0.75, 0.75, 0.75]], "relaxed_in": "r²SCAN", "starting_structure": "a calculated one from the Alexandria database"}, "ground_state": {"method": "r²SCAN", "program": "dft", "energy_above_hull_meV_per_atom": 94, "magnetic_order": "none"}, "notes_on_the_results": {"notes": ["The mean ε₁ first rises through zero at 2.61 eV, but with an ε₂ of 10 that is too damped to count as a plasmon. The lowest zero that is sharp, or has little loss, is the plasmon at 13.24 eV.", "Up to 8 eV, the mean ε₂ of the transitions between bands has local peaks of 13 at 3.4 eV and 13 at 5.1 eV. It is already over 1 at 0.3 eV, the lowest energy that is looked at, so no onset is given. A clear window, in which it stays under 1 just above the plasmon, is looked for only where the plasmon lies under 5 eV.", "Between 0.5 and 5 eV, a small sphere of it in water absorbs with its most prominent peak at 3.84 eV, where its cross-section for each volume is 57 μm² per μm³ and ε is −1.8 + 6.9i. The sphere's plasmon needs ε₁ near −3.5 and a small ε₂."]}, "run_times": {"this_property": ["r²SCAN single point with independent-particle optics (4 atoms, 1,024 k-points, 60 bands, k·p interpolation between the k-points): 25 s on 4 vCPUs (AMD EPYC)."]}}